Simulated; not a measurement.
{"formula": "BaV3O8", "space_group": "P2_1/m", "property": "pair of antisites", "of": {"defect": "Ba and V on each other's sites", "ends_as": "another defect, in which an exchanged atom lies far from the site that it was given", "charge": 0}, "method": {"name": "r²SCAN+U (U = 1 eV on V) supercell, relaxed in a fixed cell", "program": "dft", "known_error": "It wasn't checked against measurement; in seven tests a larger cell changed it by up to 0.34 eV, and may change it by more where the two atoms aren't neighbours or leave their sites."}, "notes": ["Those differ slightly, which adds to the error of any difference between the runs, and can by itself fail a check.", "Two nearby atoms of unlike elements, from among Ba and V, were exchanged in an antiferromagnetic supercell of 96 atoms that repeats every 9.9 Å, and all atoms were relaxed in the fixed cell.", "Only the neutral defect was calculated, though in a crystal with a gap a charged one may cost less.", "An element's sites are numbered in the order in which the structure lists them.", "The remaining notes are on the crystal's structure and ground state.", "r²SCAN+U can choose the wrong magnetic order, or give one to a crystal that really has none.", "A U can give moments to a compound with one d electron that really has none, as it does the metal SrVO₃, and VO₂, whose ions really pair."], "caution": "Some of these results are doubtful; see the notes after them.", "structure": {"cell": {"a": 7.436, "b": 5.542, "c": 8.218, "beta": 107.18}, "sites": [["Ba", "2e", 0.2142, 0.25, 0.4021], ["V", "2e", 0.0716, 0.25, 0.8645], ["V", "2e", 0.5844, 0.25, 0.8175], ["V", "2e", 0.7054, 0.25, 0.2807], ["O", "2e", 0.1687, 0.25, 0.0698], ["O", "2e", 0.5669, 0.25, 0.0114], ["O", "2e", 0.8191, 0.25, 0.813], ["O", "2e", 0.827, 0.25, 0.4833], ["O", "4f", 0.1335, 0.5021, 0.7742], ["O", "4f", 0.4766, 0.003, 0.6995]], "relaxed_in": "r²SCAN+U (U = 1 eV on V)", "starting_structure": "a calculated one from the Materials Project"}, "values": {"energy_to_exchange_two_nearby_atoms_eV": 3.22}, "ground_state": {"method": "r²SCAN+U", "program": "dft", "energy_above_hull_meV_per_atom": 0, "magnetic_order": "antiferromagnetic"}, "notes_on_the_results": {"notes": ["The cheapest pair is Ba–V1 (4.23 Å), whose exchange takes 3.22 eV.", "The exchanged V ends 0.9 Å from the site that it was given, so the energy is that of what the swap turns into, and not of a plain pair of antisites. The distances that shorten by 0.4 Å or more, to under 3.6 Å, are 1 O–V from 2.65 to 1.65 Å, 2 O–V from 2.97 to 1.70 Å, 1 V–V from 3.62 to 2.89 Å, 1 O–V from 3.14 to 2.12 Å, 3 Ba–O from 3.55 to 2.84 Å, 2 O–V from 2.91 to 2.33 Å and 16 more, which may include new bonds. Besides, 1 V, 1 Ba and 5 O move by 0.7 to 1.4 Å.", "The crystal's gap in r²SCAN+U is 1.73 eV, and the swap leaves no level deep in it, and no free electrons or holes. Its empty levels lie down to about 0.2 eV under the conduction band.", "With a U, electrons can settle in several states. Those beside the swap weren't fully searched, and no start moved an electron between atoms, so a lower state may have been missed.", "A learned potential (PET-OMat) finds the crystal itself ready to distort, which may be its own error, so DFT started from the undistorted crystal. Other minima weren't looked for, and one may be lower. Also relaxed: Ba–V3 (3.73 Å), 0.23 eV higher; Ba–V2 (3.84 Å), 2.48 eV higher; Ba–V1 (3.77 Å), 3.47 eV higher; Ba–V3 (3.62 Å), 3.89 eV higher; Ba–V2 (3.70 Å), 3.91 eV higher; Ba–V3 (4.06 Å), 4.96 eV higher."]}, "run_times": {"this_property": ["The learned potential PET-OMat, relaxations of a supercell with an antisite pair (96 atoms, 7 defect positions): 2.6 min on 16 vCPUs (AMD EPYC).", "r²SCAN+U relaxation in a fixed cell, 8 runs (96 atoms, 4 k-points, spin-polarised): from 81 s (8 steps) to 7.8 min (30 steps) on 16 vCPUs (AMD EPYC), summing to 41 min.", "r²SCAN+U single point, 12 runs (spin-polarised): from 14 s (48 atoms, 8 k-points) to 1.9 min (96 atoms, 16 k-points) on 16 vCPUs (AMD EPYC), summing to 9.9 min.", "r²SCAN+U relaxation in a fixed cell (96 atoms, 4 k-points, spin-polarised, 38 steps): 42 min on 16 vCPUs (AMD EPYC).", "Together these used 25 vCPU-hours.", "Its runs, timed or not, include those on the perfect crystal."]}}